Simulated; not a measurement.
{"formula": "Ta3Sb(PO4)6", "space_group": "R3", "property": "second-order optical susceptibility", "method": {"name": "r²SCAN perturbation theory to third order, for the electrons at low frequency with the ions held", "program": "The DFT code, with our own scripts for the figures over directions", "known_error": "In our tests on 17 crystals with gaps over 1.5 eV in r²SCAN, a main entry was typically 15% from the one measured with infrared light and at worst 3 times it, in NaNO₂, and small entries were far rougher."}, "notes": ["The response has local fields but no excitons, and keeps r²SCAN's own gap, which is about 2.7 eV on its k-mesh, though a mesh can miss the band edges.", "d is half of χ⁽²⁾, in Voigt's notation with x along a and z along c. Symmetry, and Kleinman's at low frequency, gives the entries that aren't listed, and all change sign in the inverted crystal.", "A powder's d is Kurtz and Perry's root mean square over orientations, which ignores phase matching. The largest d is a size, without its sign.", "Miller's ratio is the powder's d over the cube of the mean linear susceptibility.", "The values leave out spin–orbit coupling.", "The remaining notes are on the crystal's structure and ground state.", "The gap in r²SCAN is typically 20 to 30% too narrow, by our tests."], "structure": {"cell": {"a": 8.726, "c": 22.379}, "sites": [["Ta", "3a", 0, 0, 0], ["Ta", "3a", 0, 0, 0.2175], ["Ta", "3a", 0, 0, 0.4986], ["Sb", "3a", 0, 0, 0.7191], ["P", "9b", 0.0006, 0.7153, 0.6074], ["P", "9b", 0.0235, 0.2802, 0.1077], ["O", "9b", 0.0204, 0.8249, 0.5507], ["O", "9b", 0.0458, 0.1951, 0.1646], ["O", "9b", 0.0753, 0.2074, 0.0529], ["O", "9b", 0.075, 0.494, 0.4365], ["O", "9b", 0.1501, 0.6848, 0.9294], ["O", "9b", 0.164, 0.4785, 0.1138], ["O", "9b", 0.1738, 0.7316, 0.3259], ["O", "9b", 0.1825, 0.729, 0.619]], "relaxed_in": "r²SCAN", "starting_structure": "a calculated one from the Materials Project"}, "values": {"powder_d_pm_per_V": 1.54, "largest_d_with_pump_and_harmonic_polarised_alike_pm_per_V": 2.21, "light_polarised_for_that_d": "at θ = 72° from z and φ = −25° from x", "d_pm_per_V": {"d33": 1.75, "d22": -1.64, "d31": -0.94, "d11": -0.48}, "refractive_indices_for_light_polarised": {"across c": 1.808, "along c": 1.776}, "miller_ratio_pm_per_V": 0.139}, "ground_state": {"method": "r²SCAN", "program": "dft", "energy_above_hull_meV_per_atom": 0, "magnetic_order": "none"}, "run_times": {"this_property": ["r²SCAN DFPT Raman tensors and χ⁽²⁾ with their ground state (34 atoms, 3×3×3 k-mesh, further k-points of its own for the field's response): 4.8 min on 16 vCPUs (Intel Xeon)."]}}